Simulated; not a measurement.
{"defect": "Si in place of Hf", "place": "1.3 Å into the monoclinic HfO₂ from interface 1, monoclinic HfO₂(001) under amorphous SiO₂", "stack": "monoclinic HfO₂(001) on amorphous SiO₂", "series": ["Si on the Hf site of monoclinic HfO₂ in a stack of monoclinic HfO₂(001) on amorphous SiO₂, by its depth at interface 1, monoclinic HfO₂(001) under amorphous SiO₂"], "model": "The clean cell has 267 atoms and is 11.5 × 11.6 Å in the plane. It repeats 13 Å of monoclinic HfO₂ and 14 Å of amorphous SiO₂, with no vacuum. The periodic stack has 13 Å of monoclinic HfO₂(001), at its own lattice, and 14 Å of amorphous SiO₂, with two abrupt interfaces and no hydrogen. The glass was melted and quenched between the crystal's faces, with springs to keep the crystal whole, on the learned potential NEP89, and then annealed on the learned potential PET-MAD, while a restraint kept the layers from polarising along the normal. This one was chosen from 8 that r²SCAN relaxed, by their energies, gaps, built-in fields and odd coordinations. r²SCAN aged it by keeping whichever of 377 local disturbances lowered it, and relaxed its atoms and its period. It is one model of many possible local structures.", "method": "Plane-wave PAW DFT in our DFT code, with waves that fade out about a cutoff of 510 eV and end at 561, the one k-point (¼, ¼, ¼) and 0.01 eV of Gaussian smearing. The meta-GGA r²SCAN and the screened hybrid HSE06 each relaxed all the atoms, at a fixed lattice. The learned potential PET-MAD, which knows no charge, relaxed 90 starts near this site and proposed 28 forms. Rough neutral single points, and then the relaxed states' orbitals, suggested which charges could be stable with the Fermi level between about -0.5 and 6.9 eV on HSE06's scale below. No charge past ±4 was tried, nor past ±2 in a cell that differs from the clean one only by an O atom or an added H. r²SCAN relaxed the likeliest forms, and some that were built by rule, with the charge +2, +1, 0, −1 or −2. In each charge that it held, it also relaxed any new form among the lowest two that another learned potential found from those forms and 32 or more distortions. That search had two rounds, whose starts and forms are counted together, repeats included. The second had more and other distortions, and handed up to twice as many forms to r²SCAN. HSE06 relaxed the lowest of them and further starts, with the charge +2, +1, 0, −1 or −2. Each charge's lowest state was then solved again, in every functional, with a free spin and a search for lower electronic states. A charge counts only if it stays at the defect. Its periodic images are removed by this study's own solution of Komsa and Pasquarello's model, with a Gaussian charge and a fitted dipole between layers of calculated permittivity, lined up at the far atoms. As a check, HSE06 relaxed each state again in a cell of twice the area, without that search. A layer's band edges are calculated apart, in the same functional on a k-mesh, and lined up by the potential at its inner atoms. They are the bulk material's, and lack a thin layer's confinement, though a monolayer's are those of the lone sheet. A crystal's have r²SCAN's shift from spin–orbit coupling, which nothing else has, and a glass's lie in the tails of its bands. No energy has vibrations or temperature.", "known_errors": "Against 10 measured levels of dangling bonds at Si and SiC under SiO₂, HSE06 was 0.58 eV off on average (28% of the gap). That failed our check, as it did no better between like cases than predicting no change. On Si its +1/0 levels were on average 0.31 eV too low (28%), and its 0/−1 levels 0.13 eV too high (12%). On SiC those of a C adatom over a second-layer C, which may not be the measured centre, were 2.01 eV too high (62%). Against 46 measured levels of main-group defects in bulk crystals, placed in the middle of such stacks' channels, HSE06 gave a value for 43, and was 0.13 eV off on average (7% of the gap). That missed our marks, but beat predicting no change between like cases. Against 24 measured levels of transition metals placed likewise, HSE06 was 0.18 eV off on average (13% of the gap). That passed our check. Against 9 measured levels in insulators, which are less surely assigned, HSE06 gave a value for 7, and was 0.54 eV off on average (8% of the insulator's calculated gap), mostly too low. That missed our marks, but beat predicting no change between like cases. Against 36 measured valence offsets at insulators, HSE06 was 0.73 eV off on average (36% of their size), mostly too low. That missed our marks, but beat predicting no change between like cases. HSE06's isotropic hyperfine couplings were a median of 22% from 9 measured ones. That missed our marks, but beat predicting no change between like cases. This stack's HSE06 barrier for holes from monoclinic HfO₂ into amorphous SiO₂, as a mean over its interfaces, is 0.44 eV (43%) under the median of 2 laboratories' measurements. A 4×4 k-mesh moved r²SCAN's formation energies of seven defects by up to 0.03 eV (about 1%) in a stack on Si that is 12 Å wide, and a Si vacancy's by 0.18 eV (about 5%) in one of 11 Å. The search for forms had one round unless the method says two, and it can miss a lower one, above all in a glass. After one round, a harder search put some charge over 0.1 eV lower in r²SCAN in 18 of 70 random defects, by 0.55 eV on average (19% of those formation energies) and up to 1.3. After two, a third round did so in 8 of 50 others, by 0.47 eV on average (23% of those formation energies) and up to 1.0. A state with fewer than two unpaired electrons had our DFT code's light search for lower electronic states, and its standard one lowered none of 180 such states. In 139 defects, VASP's r²SCAN levels on the same structures differed by 0.02 eV on average (0.8% of the first layer's HSE06 gap).", "notes": ["In HSE06's charge +2 the stack's own anions have bonded to each other (O255–O266), which takes two holes. A level that makes such a bond may be the stack's own, and the search reaches it beside only some defects."], "conventions": "Edges, levels and orbitals count from each functional's own valence edge of monoclinic HfO₂, where that layer comes nearest to the defect. A formation energy has the Fermi level there, and exchanges atoms with Si and hcp Hf. A solid element has its r²SCAN structure, a dense k-mesh, and no spin unless it's Cr, Mn, Fe, Co or Ni. A hybrid's energy for a metal is a doubtful zero, as the program often warned there of an unstable state, and its search lowered Co and Ni by 0.1 to 0.3 eV an atom. Atoms keep their numbers in the clean stack. The near atoms' places count from the defect's centre, with z across the layers. Each is at its periodic image nearest that, so a bond may cross the cell's edge. An IAO charge is an atom's charge in our DFT code's intrinsic atomic orbitals. A distortion includes any shift of whole layers against each other, which so small a cell can exaggerate.", "the_site_in_the_clean_stack_in_HSE06": {"atoms": [{"atom": "Hf50", "bonds_angstrom": ["O 1.958", "O 2.061", "O 2.129", "O 2.146", "O 2.274", "O 2.277", "O 2.342"], "iao_charge": 1.61}]}, "band_edges_eV": {"HSE06": {"monoclinic HfO₂": {"valence": 0.0, "conduction": 5.68}, "amorphous SiO₂": {"valence": -0.55, "conduction": 6.93}}, "HISS": {"monoclinic HfO₂": {"valence": 0.0, "conduction": 6.51}, "amorphous SiO₂": {"valence": -0.62, "conduction": 7.92}}, "TASK": {"monoclinic HfO₂": {"valence": 0.0, "conduction": 5.51}, "amorphous SiO₂": {"valence": -0.47, "conduction": 8.02}}, "r²SCAN": {"monoclinic HfO₂": {"valence": 0.0, "conduction": 4.58}, "amorphous SiO₂": {"valence": -0.45, "conduction": 5.91}}, "G₀W₀ from HSE06, in the bulk crystal, on HSE06's scale, with no like correction to the defect's levels": {"known_error": "G₀W₀'s edges aren't shown to be better than the hybrids'. It has no vertex terms or vibrations, its gap of Si is 1.41 eV, or 26% over the 1.12 measured at room temperature, and a start from r²SCAN made seven crystals' gaps 6 to 15% narrower.", "monoclinic HfO₂": {"valence": -0.84, "conduction": 5.76}}}, "lowest held charges as the Fermi level rises through the gap of monoclinic HfO₂": {"HSE06": ["+2", "0", "−2"], "HISS": ["+2", "0", "−2"], "TASK": ["+2", "0", "−2"], "r²SCAN": ["+2", "+1", "0", "−2"]}, "charge_transition_levels": [{"charges": "+2/+1", "eV": {"HSE06": 1.45, "HISS": 2.03, "TASK": 0.46, "r²SCAN": 0.36}, "against monoclinic HfO₂": {"in the gap": ["HSE06", "HISS", "TASK", "r²SCAN"]}, "in_HSE06": {"both_charges_can_be_the_lowest": false, "mass_weighted_distortion_angstrom_root_u": 11.5, "note": "The two charges differ in their bonds, so the distortion and any relaxation energy include that rebonding, which may have a barrier.", "from the edges of monoclinic HfO₂, eV": {"over_valence": 1.45, "under_conduction": 4.23}, "from the edges of amorphous SiO₂, eV": {"over_valence": 2.0, "under_conduction": 5.48}, "eV in a cell of twice the area": 1.33}}, {"charges": "+2/0", "eV": {"HSE06": 1.21, "HISS": 1.7, "TASK": 0.38, "r²SCAN": 0.37}, "against monoclinic HfO₂": {"in the gap": ["HSE06", "HISS", "TASK", "r²SCAN"]}, "in_HSE06": {"both_charges_can_be_the_lowest": true, "mass_weighted_distortion_angstrom_root_u": 12.2, "note": "The two charges differ in their bonds, so the distortion and any relaxation energy include that rebonding, which may have a barrier.", "from the edges of monoclinic HfO₂, eV": {"over_valence": 1.21, "under_conduction": 4.47}, "from the edges of amorphous SiO₂, eV": {"over_valence": 1.76, "under_conduction": 5.71}, "eV in a cell of twice the area": 1.13}}, {"charges": "+1/0", "eV": {"HSE06": 0.98, "HISS": 1.38, "TASK": 0.31, "r²SCAN": 0.38}, "against monoclinic HfO₂": {"in the gap": ["HSE06", "HISS", "TASK", "r²SCAN"]}, "in_HSE06": {"both_charges_can_be_the_lowest": false, "mass_weighted_distortion_angstrom_root_u": 4.2, "from the edges of monoclinic HfO₂, eV": {"over_valence": 0.98, "under_conduction": 4.7}, "from the edges of amorphous SiO₂, eV": {"over_valence": 1.52, "under_conduction": 5.95}, "at the fixed atoms of charge +1": {"vertical_level_eV": 2.8, "relaxation_energy_eV": 1.82}, "eV in a cell of twice the area": 0.93}}, {"charges": "0/−1", "eV": {"HSE06": 5.46, "HISS": 6.14, "TASK": 5.3, "r²SCAN": 4.61}, "against monoclinic HfO₂": {"in the gap": ["HSE06", "HISS", "TASK"], "over the conduction edge": ["r²SCAN"]}, "in_HSE06": {"both_charges_can_be_the_lowest": false, "mass_weighted_distortion_angstrom_root_u": 8.7, "note": "The two charges differ in their bonds, so the distortion and any relaxation energy include that rebonding, which may have a barrier.", "from the edges of monoclinic HfO₂, eV": {"over_valence": 5.46, "under_conduction": 0.22}, "from the edges of amorphous SiO₂, eV": {"over_valence": 6.01, "under_conduction": 1.46}, "at the fixed atoms of charge −1": {"vertical_level_eV": 2.21, "relaxation_energy_eV": 3.26}, "eV in a cell of twice the area": 5.61}}, {"charges": "0/−2", "eV": {"HSE06": 5.11, "HISS": 5.86, "TASK": 4.98, "r²SCAN": 4.35}, "against monoclinic HfO₂": {"in the gap": ["HSE06", "HISS", "TASK", "r²SCAN"]}, "in_HSE06": {"both_charges_can_be_the_lowest": true, "mass_weighted_distortion_angstrom_root_u": 10.5, "note": "The two charges differ in their bonds, so the distortion and any relaxation energy include that rebonding, which may have a barrier.", "from the edges of monoclinic HfO₂, eV": {"over_valence": 5.11, "under_conduction": 0.57}, "from the edges of amorphous SiO₂, eV": {"over_valence": 5.65, "under_conduction": 1.82}, "eV in a cell of twice the area": 5.16}}, {"charges": "−1/−2", "eV": {"HSE06": 4.75, "HISS": 5.58, "TASK": 4.66, "r²SCAN": 4.08}, "against monoclinic HfO₂": {"in the gap": ["HSE06", "HISS", "TASK", "r²SCAN"]}, "in_HSE06": {"both_charges_can_be_the_lowest": false, "from the edges of monoclinic HfO₂, eV": {"over_valence": 4.75, "under_conduction": 0.93}, "from the edges of amorphous SiO₂, eV": {"over_valence": 5.3, "under_conduction": 2.17}, "at the fixed atoms of charge −1": {"vertical_level_eV": 6.1}, "at the fixed atoms of charge −2": {"vertical_level_eV": 2.98, "relaxation_energy_eV": 1.77}, "eV in a cell of twice the area": 4.71}}], "U = E(q+1) + E(q−1) − 2E(q), in eV, by q": {"+1": {"HSE06": -0.47, "HISS": -0.65, "TASK": -0.14, "r²SCAN": 0.02}, "0": {"HSE06": 4.49, "HISS": 4.76, "TASK": 4.99, "r²SCAN": 4.23}, "−1": {"HSE06": -0.71, "HISS": -0.56, "TASK": -0.64, "r²SCAN": -0.53}}, "charge_states": [{"charge": "+2", "formation_energy_eV": {"HSE06": 0.61, "HISS": -0.2, "r²SCAN": 2.39}, "in_HSE06": {"net_spin_moment_mu_B": 0, "atoms": [{"atom": "Si268", "bonds_angstrom": {"O130": 1.692, "O111": 1.722, "O135": 1.743, "O266": 1.758, "O104": 1.781}, "iao_charge": 1.68}, {"atom": "Hf43", "bonds_angstrom": {"O129": 1.97, "O93": 2.009, "O108": 2.116, "O253": 2.2, "O111": 2.203, "O141": 2.296}, "iao_charge": 1.63, "iao_charge_in_the_clean_stack": 1.63}, {"atom": "O133", "bonds_angstrom": {"Si157": 1.574, "Si171": 1.606}, "bond_angles_degrees": [159.0], "iao_charge": -0.91, "iao_charge_in_the_clean_stack": -0.87}, {"atom": "Si166", "bonds_angstrom": {"O265": 1.612, "O260": 1.614, "O138": 1.654, "O245": 1.659}, "bond_angles_degrees": [95.0, 96.7, 98.8, 108.6, 119.9, 131.2], "iao_charge": 1.77, "iao_charge_in_the_clean_stack": 1.76}, {"atom": "O266", "bonds_angstrom": {"O255": 1.427, "Si268": 1.758}, "bond_angles_degrees": [118.0], "iao_charge": -0.45, "iao_charge_in_the_clean_stack": -0.83}, {"atom": "Si171", "bonds_angstrom": {"O142": 1.579, "O133": 1.606, "O253": 1.644, "O135": 1.66}, "bond_angles_degrees": [102.4, 105.3, 106.6, 107.1, 114.6, 119.5], "iao_charge": 1.8, "iao_charge_in_the_clean_stack": 1.77}, {"atom": "O248", "bonds_angstrom": {"Si189": 1.62, "Hf48": 2.011}, "bond_angles_degrees": [130.8], "iao_charge": -0.87, "iao_charge_in_the_clean_stack": -0.88}], "new_bonds_angstrom": {"O104–Si268": 1.78, "O111–Si268": 1.72, "O130–Si268": 1.69, "O133–Si171": 1.61, "O135–Si268": 1.74, "Si166–O245": 1.66, "O255–O266": 1.43, "O266–Si268": 1.76}, "broken_bonds_angstrom": {"Hf43–O133": 2.99, "Si166–O266": 2.82, "Si171–O248": 2.86}, "largest_move_of_a_host_atom_angstrom": {"within 5 Å": 1.23, "beyond": 0.55}, "included_correction_for_periodic_images_eV": 0.15, "near_atoms_angstrom": {"Si268": [0.07, 0.05, -0.12], "O130": [-1.52, -0.46, -0.37], "O135": [0.88, -1.01, 1.0], "O266": [-0.57, 1.22, 1.03], "O111": [1.27, 1.09, -0.78], "O104": [0.5, -1.07, -1.44], "O255": [0.03, 2.51, 1.07], "Si171": [2.14, -0.44, 1.92], "Hf40": [-1.34, -1.4, -2.38], "O133": [1.77, 1.07, 2.31], "Hf44": [0.91, -3.05, -0.13], "Hf34": [1.88, -0.11, -2.77], "O98": [-0.91, 2.87, -1.77], "O253": [3.42, -0.23, 0.9], "O83": [-1.76, 0.44, -3.07], "O118": [-0.96, -3.27, -1.15], "Si157": [1.34, 2.57, 2.14], "Hf43": [3.31, 1.68, -0.18], "O265": [-3.57, 0.79, 1.36], "O138": [-2.48, 2.98, 1.37], "O93": [3.61, 0.68, -1.9], "O142": [2.36, -1.19, 3.29], "Si166": [-2.94, 1.81, 2.45], "O141": [2.55, 3.26, 1.3], "O260": [-2.21, 1.22, 3.76], "O108": [2.93, 3.43, -1.31], "O248": [3.47, -2.96, 1.76], "Hf48": [4.53, -2.08, 0.29], "O129": [5.27, 1.87, -0.25], "O245": [-4.33, 2.58, 2.91], "Si189": [3.7, -4.37, 2.52]}}, "change of HSE06's formation energy in a cell of twice the area, eV": 0.05, "higher_forms_without_the_electronic_search": {"r²SCAN": [{"eV_higher": 0.21, "net_spin_moment_mu_B": 0, "new_bonds_angstrom": {"O104–Si268": 1.89, "O111–Si268": 1.74, "O124–O255": 1.48, "O130–Si268": 1.68, "O133–Si171": 1.65, "O135–Si268": 1.75, "O266–Si268": 1.7}, "broken_bonds_angstrom": {"Si171–O248": 2.78}}, {"eV_higher": 0.45, "net_spin_moment_mu_B": 0, "new_bonds_angstrom": {"O111–Si268": 1.68, "O124–O255": 1.48, "O130–Si268": 1.66, "O135–Si268": 1.74, "O266–Si268": 1.63}, "broken_bonds_angstrom": {"Hf43–O141": 3.21}}, {"eV_higher": 0.5, "net_spin_moment_mu_B": 0, "new_bonds_angstrom": {"O104–Si268": 1.97, "O111–Si268": 1.73, "O124–O255": 1.48, "O130–Si268": 1.69, "O135–Si268": 1.77, "O266–Si268": 1.68}, "broken_bonds_angstrom": {"Hf47–O265": 2.84}}]}}, {"charge": "+1", "formation_energy_eV": {"HSE06": 2.06, "HISS": 1.83, "r²SCAN": 2.75}, "in_HSE06": {"net_spin_moment_mu_B": 1, "atoms": [{"atom": "Si268", "bonds_angstrom": {"O266": 1.681, "O130": 1.686, "O111": 1.731, "O135": 1.753, "O104": 1.876}, "iao_charge": 1.69}, {"atom": "O124", "bonds_angstrom": {"Hf49": 2.137, "Hf45": 2.158, "Hf39": 2.202}, "bond_angles_degrees": [102.3, 110.3, 143.6], "iao_charge": -0.59, "iao_charge_in_the_clean_stack": -0.77}, {"atom": "O255", "bonds_angstrom": {"Si157": 1.623, "Hf45": 2.109}, "bond_angles_degrees": [170.1], "iao_charge": -0.69, "iao_charge_in_the_clean_stack": -0.87}, {"atom": "Si171", "bonds_angstrom": {"O142": 1.57, "O253": 1.635, "O133": 1.645, "O135": 1.65}, "bond_angles_degrees": [94.8, 107.8, 108.9, 110.4, 112.5, 120.7], "iao_charge": 1.8, "iao_charge_in_the_clean_stack": 1.77}, {"atom": "O248", "bonds_angstrom": {"Si189": 1.616, "Hf48": 2.031}, "bond_angles_degrees": [127.0], "iao_charge": -0.88, "iao_charge_in_the_clean_stack": -0.88}], "new_bonds_angstrom": {"O104–Si268": 1.88, "O111–Si268": 1.73, "O130–Si268": 1.69, "O133–Si171": 1.64, "O135–Si268": 1.75, "O266–Si268": 1.68}, "broken_bonds_angstrom": {"Si171–O248": 2.82}, "largest_move_of_a_host_atom_angstrom": {"within 5 Å": 0.9, "beyond": 0.44}, "hirshfeld_spins": {"O124": 0.49, "O255": 0.4}, "hyperfine_couplings_MHz": [{"atom": "O124", "isotope": "O-17", "isotropic": -61.0, "principal_values": [-233.6, 25.1, 25.6]}, {"atom": "O255", "isotope": "O-17", "isotropic": -81.8, "principal_values": [-228.5, -8.9, -7.8]}, {"atom": "O81", "isotope": "O-17", "isotropic": -7.3, "principal_values": [-17.8, -2.1, -1.9]}, {"atom": "O266", "isotope": "O-17", "isotropic": -7.3, "principal_values": [-15.3, -3.5, -3.3]}], "localised_orbitals": [{"eV": 2.32, "spin": "down", "filling": 0.0, "share_on_the_near_atoms": 0.4, "largest_shares": {"O124": 0.43, "O255": 0.37}}], "included_correction_for_periodic_images_eV": 0.01, "near_atoms_angstrom": {"Si268": [0.0, 0.03, 0.0], "O130": [-1.54, -0.48, -0.46], "O266": [-0.6, 0.87, 1.33], "O135": [0.94, -1.05, 1.01], "O111": [1.16, 1.09, -0.72], "O104": [0.51, -1.11, -1.4], "Si171": [2.18, -0.37, 1.85], "O133": [1.95, 1.26, 1.92], "Hf40": [-1.33, -1.4, -2.37], "Si166": [-2.0, 1.33, 1.99], "Hf44": [0.91, -3.04, -0.11], "Hf34": [1.87, -0.12, -2.69], "O255": [0.23, 3.24, 1.07], "O98": [-0.91, 2.88, -1.74], "O83": [-1.77, 0.44, -3.05], "O253": [3.47, -0.28, 0.86], "O118": [-0.96, -3.28, -1.12], "Si157": [1.44, 2.8, 2.06], "Hf39": [1.01, 3.29, -2.27], "O142": [2.32, -0.96, 3.3], "Hf45": [-1.37, 4.11, 0.01], "O124": [0.68, 4.56, -0.51], "O248": [3.47, -2.87, 1.83], "Hf48": [4.54, -2.08, 0.31], "Hf49": [2.55, 5.23, 0.29], "Si189": [3.71, -4.3, 2.56]}}, "change of HSE06's formation energy in a cell of twice the area, eV": -0.07, "higher_forms_without_the_electronic_search": {"r²SCAN": [{"eV_higher": 0.44, "net_spin_moment_mu_B": 1, "new_bonds_angstrom": {"O111–Si268": 1.67, "O130–Si268": 1.66, "O135–Si268": 1.74, "O266–Si268": 1.63}, "broken_bonds_angstrom": {"Hf39–O111": 2.85, "Hf43–O141": 3.06}}, {"eV_higher": 0.69, "net_spin_moment_mu_B": 1, "new_bonds_angstrom": {"Hf45–O266": 2.58, "O104–Si268": 1.75, "O111–Si268": 1.77, "O130–Si268": 1.75, "O133–Si171": 1.6, "O135–Si268": 1.74, "Si166–O245": 1.65, "O266–Si268": 1.66}, "broken_bonds_angstrom": {"Hf43–O133": 3.08, "Si166–O266": 2.99, "Si171–O248": 2.96}}]}}, {"charge": "0", "formation_energy_eV": {"HSE06": 3.04, "HISS": 3.21, "r²SCAN": 3.14}, "in_HSE06": {"net_spin_moment_mu_B": 0, "atoms": [{"atom": "Si268", "bonds_angstrom": {"O266": 1.661, "O130": 1.694, "O111": 1.731, "O135": 1.758, "O104": 1.863}, "iao_charge": 1.69}, {"atom": "Si171", "bonds_angstrom": {"O142": 1.576, "O253": 1.637, "O133": 1.638, "O135": 1.652}, "bond_angles_degrees": [95.9, 107.0, 109.7, 110.7, 112.2, 120.1], "iao_charge": 1.8, "iao_charge_in_the_clean_stack": 1.77}, {"atom": "O248", "bonds_angstrom": {"Si189": 1.618, "Hf48": 2.024}, "bond_angles_degrees": [127.0], "iao_charge": -0.88, "iao_charge_in_the_clean_stack": -0.88}], "new_bonds_angstrom": {"O104–Si268": 1.86, "O111–Si268": 1.73, "O130–Si268": 1.69, "O133–Si171": 1.64, "O135–Si268": 1.76, "O266–Si268": 1.66}, "broken_bonds_angstrom": {"Si171–O248": 2.83}, "largest_move_of_a_host_atom_angstrom": {"within 5 Å": 0.91, "beyond": 0.47}, "included_correction_for_periodic_images_eV": -0.01, "near_atoms_angstrom": {"Si268": [0.0, 0.0, 0.0], "O266": [-0.61, 0.77, 1.34], "O130": [-1.55, -0.5, -0.48], "O111": [1.17, 1.08, -0.69], "O135": [0.95, -1.08, 1.01], "O104": [0.51, -1.11, -1.41], "Si171": [2.17, -0.36, 1.87], "O133": [1.92, 1.26, 1.98], "Hf40": [-1.33, -1.4, -2.38], "Si166": [-2.0, 1.29, 1.98], "Hf44": [0.9, -3.04, -0.1], "Hf34": [1.87, -0.1, -2.68], "O98": [-0.9, 2.84, -1.71], "O255": [0.07, 3.22, 1.39], "O83": [-1.77, 0.45, -3.05], "O253": [3.47, -0.27, 0.87], "O118": [-0.96, -3.27, -1.12], "O142": [2.32, -0.97, 3.31], "O248": [3.46, -2.87, 1.83], "Hf48": [4.53, -2.07, 0.31], "Si189": [3.7, -4.31, 2.54]}}, "change of HSE06's formation energy in a cell of twice the area, eV": -0.12, "higher_forms_without_the_electronic_search": {"r²SCAN": [{"eV_higher": 0.58, "net_spin_moment_mu_B": 0, "new_bonds_angstrom": {"O104–Si268": 1.94, "O111–Si268": 1.72, "O130–Si268": 1.71, "O135–Si268": 1.77, "O266–Si268": 1.65}, "broken_bonds_angstrom": {"Hf47–O265": 2.96}}, {"eV_higher": 0.61, "net_spin_moment_mu_B": 0, "new_bonds_angstrom": {"O104–Si268": 1.68, "O130–Si268": 1.61, "O133–Si171": 1.6, "O135–Si268": 1.68, "O266–Si268": 1.59}, "broken_bonds_angstrom": {"Hf43–O133": 2.98, "Si171–O248": 2.91}}, {"eV_higher": 0.76, "net_spin_moment_mu_B": 0, "new_bonds_angstrom": {"Hf49–O255": 2.76, "O104–Si268": 1.67, "O111–Si268": 1.63, "O130–Si268": 1.62, "O133–Si171": 1.65, "O135–Si268": 1.68, "Si157–O266": 1.64}, "broken_bonds_angstrom": {"Hf39–O111": 2.84, "O141–Si157": 3.06, "Si171–O248": 2.83}}, {"eV_higher": 0.91, "net_spin_moment_mu_B": 0, "new_bonds_angstrom": {"O98–Si268": 1.7, "O111–Si268": 1.68, "O130–Si268": 1.65, "O133–Si171": 1.68, "O266–Si268": 1.63}, "broken_bonds_angstrom": {"Si171–O248": 2.84}}, {"eV_higher": 1.29, "net_spin_moment_mu_B": 0, "new_bonds_angstrom": {"O111–Si268": 1.64, "O133–Si268": 1.69, "O135–Si268": 1.7, "O266–Si268": 1.58}, "broken_bonds_angstrom": {"Hf39–O111": 2.95}}]}}, {"charge": "−1", "formation_energy_eV": {"HSE06": 8.5, "HISS": 9.35, "r²SCAN": 7.75}, "in_HSE06": {"net_spin_moment_mu_B": 1, "atoms": [{"atom": "Si268", "bonds_angstrom": {"O266": 1.63, "O130": 1.642, "O135": 1.753}, "bond_angles_degrees": [97.1, 103.5, 115.6], "iao_charge": 1.31}, {"atom": "Si171", "bonds_angstrom": {"O142": 1.579, "O133": 1.622, "O253": 1.629, "O135": 1.657}, "bond_angles_degrees": [97.5, 107.6, 109.5, 110.5, 110.7, 119.7], "iao_charge": 1.79, "iao_charge_in_the_clean_stack": 1.77}, {"atom": "O248", "bonds_angstrom": {"Si189": 1.616, "Hf48": 2.037}, "bond_angles_degrees": [127.3], "iao_charge": -0.89, "iao_charge_in_the_clean_stack": -0.88}], "new_bonds_angstrom": {"O130–Si268": 1.64, "O133–Si171": 1.62, "O135–Si268": 1.75, "O266–Si268": 1.63}, "broken_bonds_angstrom": {"Si171–O248": 2.82}, "largest_move_of_a_host_atom_angstrom": {"within 5 Å": 0.9, "beyond": 0.27}, "hirshfeld_spins": {"Si268": 0.57}, "hyperfine_couplings_MHz": [{"atom": "Si268", "isotope": "Si-29", "isotropic": -1482.3, "principal_values": [-1601.0, -1423.4, -1422.4]}, {"atom": "O266", "isotope": "O-17", "isotropic": -51.2, "principal_values": [-76.1, -39.2, -38.3]}, {"atom": "O130", "isotope": "O-17", "isotropic": -47.6, "principal_values": [-68.0, -37.6, -37.2]}, {"atom": "O135", "isotope": "O-17", "isotropic": -44.3, "principal_values": [-60.6, -36.2, -36.1]}], "localised_orbitals": [{"eV": 2.92, "spin": "up", "filling": 1.0, "share_on_the_near_atoms": 0.93, "largest_shares": {"Si268": 0.51, "O266": 0.09, "O111": 0.09}}, {"eV": 5.9, "spin": "down", "filling": 0.0, "share_on_the_near_atoms": 0.8, "largest_shares": {"Si268": 0.42}}], "included_correction_for_periodic_images_eV": 0.06, "near_atoms_angstrom": {"Si268": [-0.32, -0.04, 0.42], "O135": [0.9, -1.12, 1.08], "O130": [-1.61, -0.76, -0.28], "O104": [0.6, -1.14, -1.48], "O266": [-0.9, 0.5, 1.84], "O111": [1.57, 1.46, -1.15], "Si171": [2.18, -0.38, 1.82], "O133": [1.85, 1.2, 1.91], "Hf40": [-1.24, -1.43, -2.35], "Hf44": [0.92, -3.02, -0.17], "O255": [0.04, 3.03, 1.28], "Hf34": [1.91, -0.05, -2.68], "Si166": [-2.27, 1.29, 2.17], "O98": [-0.86, 2.86, -1.78], "O83": [-1.68, 0.42, -3.02], "O253": [3.45, -0.28, 0.81], "O118": [-0.92, -3.32, -1.15], "O142": [2.38, -0.96, 3.27], "O248": [3.48, -2.89, 1.82], "Hf48": [4.55, -2.09, 0.28], "Si189": [3.7, -4.33, 2.52]}}, "change of HSE06's formation energy in a cell of twice the area, eV": 0.02, "higher_forms_without_the_electronic_search": {"r²SCAN": [{"eV_higher": 0.28, "net_spin_moment_mu_B": 1, "new_bonds_angstrom": {"O130–Si268": 1.64, "O133–Si171": 1.62, "O135–Si268": 1.71, "O266–Si268": 1.62}, "broken_bonds_angstrom": {"Si171–O248": 2.84}}]}}, {"charge": "−2", "formation_energy_eV": {"HSE06": 13.25, "HISS": 14.93, "r²SCAN": 11.83}, "in_HSE06": {"net_spin_moment_mu_B": 0, "atoms": [{"atom": "Si268", "bonds_angstrom": {"O266": 1.671, "O130": 1.711, "O135": 2.115}, "bond_angles_degrees": [87.7, 99.4, 99.8], "iao_charge": 0.83}, {"atom": "Si171", "bonds_angstrom": {"O142": 1.591, "O135": 1.613, "O133": 1.635, "O253": 1.645}, "bond_angles_degrees": [96.3, 106.9, 111.2, 112.0, 112.3, 116.8], "iao_charge": 1.78, "iao_charge_in_the_clean_stack": 1.77}, {"atom": "O248", "bonds_angstrom": {"Si189": 1.611, "Hf48": 2.034}, "bond_angles_degrees": [128.3], "iao_charge": -0.89, "iao_charge_in_the_clean_stack": -0.88}], "new_bonds_angstrom": {"O130–Si268": 1.71, "O133–Si171": 1.64, "O135–Si268": 2.12, "O266–Si268": 1.67}, "broken_bonds_angstrom": {"Si171–O248": 2.83}, "largest_move_of_a_host_atom_angstrom": {"within 5 Å": 0.9, "beyond": 0.27}, "localised_orbitals": [{"eV": 3.61, "spin": "both", "filling": 1.0, "share_on_the_near_atoms": 0.93, "largest_shares": {"Si268": 0.53, "O130": 0.08, "O266": 0.08}}], "included_correction_for_periodic_images_eV": 0.24, "near_atoms_angstrom": {"Si268": [-0.46, 0.26, 0.36], "O135": [0.93, -1.17, 1.07], "O130": [-1.65, -0.78, -0.29], "O104": [0.64, -1.23, -1.59], "O266": [-1.03, 0.39, 1.92], "O111": [1.62, 1.48, -1.23], "Si171": [2.15, -0.4, 1.78], "O133": [1.86, 1.21, 1.9], "Hf40": [-1.23, -1.43, -2.33], "Hf44": [0.91, -2.93, -0.15], "Hf34": [1.91, -0.06, -2.7], "O255": [0.03, 3.09, 1.41], "Si166": [-2.35, 1.25, 2.21], "O83": [-1.67, 0.42, -3.04], "O98": [-0.86, 2.92, -1.84], "O253": [3.46, -0.27, 0.8], "O118": [-0.92, -3.32, -1.14], "O142": [2.41, -0.92, 3.26], "O248": [3.51, -2.88, 1.83], "Hf48": [4.54, -2.08, 0.27], "Si189": [3.71, -4.32, 2.52]}}, "change of HSE06's formation energy in a cell of twice the area, eV": -0.01, "higher_forms_without_the_electronic_search": {"r²SCAN": [{"eV_higher": 0.15, "net_spin_moment_mu_B": 0, "new_bonds_angstrom": {"O130–Si268": 1.81, "O133–Si171": 1.64, "O135–Si268": 1.9, "O266–Si268": 1.68}, "broken_bonds_angstrom": {"Si171–O248": 2.84}}, {"eV_higher": 0.39, "net_spin_moment_mu_B": 0, "new_bonds_angstrom": {"O130–Si268": 1.71, "O133–Si171": 1.63, "O135–Si268": 1.87, "O266–Si268": 1.65}, "broken_bonds_angstrom": {"Si171–O248": 2.8}}, {"eV_higher": 0.55, "net_spin_moment_mu_B": 0, "new_bonds_angstrom": {"O130–Si268": 1.69, "O133–Si171": 1.72, "O135–Si268": 1.78, "O266–Si268": 1.64}, "broken_bonds_angstrom": {"Si171–O248": 3.1}}, {"eV_higher": 0.68, "net_spin_moment_mu_B": 0, "new_bonds_angstrom": {"O130–Si268": 1.74, "O266–Si268": 1.66}}]}}], "to_add_to_HSE06's_formation_energies_eV": {"with Hf from monoclinic HfO₂ that is in equilibrium with the element O": -10.91, "with Si from amorphous SiO₂ that is in equilibrium with the element O": 8.58}, "agreement_of_the_functionals": {"formation_energies_of_one_sign": "4 of 5"}, "run_times": ["r²SCAN relaxation in our DFT code, 22 runs (267 atoms): 128 to 1,888 s each on 16 vCPUs (AMD EPYC, Intel Xeon, Intel Xeon 6975P-C).", "search of the defect's forms with the learned potential PET-MAD, 2 runs (267 atoms): 382 to 587 s each on 16 vCPUs (AMD EPYC).", "r²SCAN single point with a search for lower states in our DFT code, 6 runs (267 atoms): 174 to 755 s each on 32 vCPUs (AMD EPYC, Intel Xeon).", "r²SCAN rough single points on the proposed forms in our DFT code, 8 runs (267 atoms): 44 to 443 s each on 16 vCPUs (AMD EPYC, Intel Xeon).", "relaxations with a learned potential, and not DFT, 10 runs (267 atoms): 10 to 15 s each on one shared H100.", "r²SCAN relaxation in our DFT code, 16 runs (267 atoms): 14 to 42 s each on one H100.", "r²SCAN single point with a search for lower states in our DFT code (267 atoms): 19 s on one H100.", "HSE06 relaxation in our DFT code (267 atoms): 445 s on 32 vCPUs (AMD EPYC).", "HSE06 single point with a search for lower states in our DFT code (267 atoms): 61 s on one H200.", "HSE06 relaxation in our DFT code, 12 runs (267 to 534 atoms): 21 to 163 s each on one H100.", "HSE06 single point with a search for lower states in our DFT code, 9 runs (267 atoms): 58 to 388 s each on one H100.", "HISS single point with a search for lower states in our DFT code, 5 runs (267 atoms): 71 to 108 s each on one H100.", "HISS single point with a search for lower states in our DFT code (267 atoms): 89 s on one H200.", "TASK single point with a search for lower states in our DFT code, 5 runs (267 atoms): 18 to 37 s each on one H100.", "TASK single point with a search for lower states in our DFT code (267 atoms): 20 s on one H200."]}